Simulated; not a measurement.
{"what": "Modifying a surface, as before an etch: added F, on a rearranged form of bare C54-TiSi₂(001)", "coverage": "36 F atoms in the cell, which is 23.0 per nm², or 9/2 for each (1×1) cell of the unreconstructed face", "series": "The coverage changes, through 1, 6, 8, 12, 18, 24, 36 and 48 in the cell.", "method": "Plane-wave PAW DFT in our DFT code, with a smooth cutoff centred on 570 eV, a Γ-centred 3×3 mesh, a dipole correction, and Gaussian smearing of 0.2 eV, extrapolated to zero. Slabs and gases were relaxed in r²SCAN+rVV10. RPBE and rev-vdW-DF2 are single points on the r²SCAN+rVV10 structures and lattice, and of those only rev-vdW-DF2 has dispersion. The cell keeps the untreated lattice, so a modified layer can be strained. Energies have no zero-point, thermal or spin–orbit terms, and none is a barrier. Each slab's energy had a search for lower electronic states, spin-polarised ones included. Each gas is the lowest of a few shapes, in each functional's own lowest spin, which needn't be the measured ground state.", "starting_surface": "Ti₃₂Si₆₄, over 156.7 Å². The slab was cut from the bulk crystal, with 4 atomic layers. The lowest 2 are held at the bulk's places. This four-layer slab takes a slight (2×1) distortion, which is calculated and not a measured one. All that, and any count in its name, describes the surface as it was first made. A further search with nothing added, on learned potentials and then in DFT, found a rearranged form, which is the start here. Its energy against the first, in eV a cell, is -1.05 in r²SCAN+rVV10, -0.67 in RPBE and -0.69 in rev-vdW-DF2. Back bonds broken: 12 Si–Ti and 5 Si–Si. New ones: 1 Ti–Ti, 6 Si–Si and 7 Si–Ti. Atoms other than H, N, O, S and halogens that lie over 1.2 Å from the first places that they best match: 5 Si (up to 3.8 Å; 1 lifted, by up to 1.5) and 2 Ti (up to 3.9 Å). Its top, from which heights count, lies 1.5 Å above the first form's. A real surface needn't have this form.", "search": "Basin hopping with short anneals, on the learned potentials PET-MAD-XS and PET-MAD-S (1.6), which have no spin, tried 6,941 structures, with the added atoms on the surface, in its bonds and beneath it. From the lowest, 400 more were tried on another learned potential. In at least one round the lowest there didn't count, as part of its layer had come off or stood too high. The lowest from a search that began on the surface as it was first made was a start and a candidate too. The lowest structures at a neighbouring coverage (after a further search) and with other added elements were also tried here, first on a learned potential. The surface's own atoms could move, but none was added or lost. A structure didn't count if a molecule had come off, if two like added atoms had bonded, if one lay among the held atoms, or if it stood over 6 Å above the starting top. DFT calculated 22 of them and relaxed 10, with PET-MAD-S choosing the optimiser's steps. DFT ranked them without spin, apart from the few that had a search for lower states, and then tried 21 of the others again with spin. The lowest in this cell needn't be the real surface's form, nor one that it can reach.", "known_errors": "This surface's values haven't been checked against measurements. On elemental metals, r²SCAN+rVV10 overbound 14 measured adatoms by a mean 12% of their bonds (0.41 eV), and RPBE erred by 5%. Against nine measured enthalpies of reactions among main-group gases, the bare electronic energies were off by a mean 2% (0.16 eV) in r²SCAN+rVV10, 8% in RPBE, 5% in rev-vdW-DF2 and 2% in HSE06. Against four of tungsten's fluorides, which also lack spin–orbit coupling, r²SCAN+rVV10 overbound by a mean 7% (0.9 eV). Removal energies haven't been checked against measurements, and aren't etch rates. They can jump by several eV between coverages, with how well the hole heals. Of about 1,600 whose remaining atoms another calculation also reached, a fifth were over 10% lower with the rest in its lowest known form. RPBE's removal energies can be far below the others'. In one test each on Si, TiN and HfO₂, relaxing the slabs in RPBE at its own volume raised them by 1, 5 and 19% (up to 0.65 eV), which closed under a fifth of that difference. A second search, twice as hard and from another seed, ended over 0.05 eV a cell above or below the first in 3 of 78 plain overlayers, and in 33 of 76 rebuilt layers. Those 33 differed by a median 3% of the mean reaction energy (0.04 eV), and four by over 10%. On the same structures and one k-point, VASP differed from our DFT code by a mean 0.7% in both 173 reaction energies (0.01 eV) and 100 removal energies (0.03 eV). Lower structures can still have been missed. A rebuilt layer's shift of levels depends on the structure that its search ended in, which all the methods share. In 76 such layers a second search moved it by a mean 22% (0.24 eV) in r²SCAN+rVV10, and by up to 2 eV, with a change of sign. It moved 78 plain overlayers' shifts by a mean 4%, and seven of those by 0.05 to 0.5 eV.", "doubts": ["Some of these results are doubtful; see the notes after them."], "lowest_structure_in_r²SCAN+rVV10": "Back bonds broken in the cell: 51. Added atoms that lie beneath a neighbour: 8. Atoms other than H, N, O, S and halogens that lie over 1.2 Å from the starting places that they best match: 12 Si (up to 5.2 Å; 6 lifted by over 1.5 Å, and at most 3.1) and 3 Ti (up to 4.8 Å). With so many moved, another matching of the atoms could give far fewer broken and new bonds. New bonds among the surface's own atoms: 1 Ti–Ti, 7 Si–Si and 7 Si–Ti.", "reaction_energies_eV (negative is downhill)": [{"reaction": "1/2 F₂(g) → F(surface)", "mean_from_the_starting_surface": {"r²SCAN+rVV10": -4.32, "RPBE": -3.72, "rev-vdW-DF2": -4.04}, "methods_on_its_sign": "they agree", "mean_from_24_to_36_in_the_cell": {"r²SCAN+rVV10": -4.12, "RPBE": -3.58, "rev-vdW-DF2": -3.84}}, {"reaction": "F(g) → F(surface)", "mean_from_the_starting_surface": {"r²SCAN+rVV10": -5.18, "RPBE": -4.69, "rev-vdW-DF2": -5.22}, "methods_on_its_sign": "they agree"}, {"reaction": "HF(g) → F(surface) + 1/2 H₂(g)", "mean_from_the_starting_surface": {"r²SCAN+rVV10": -1.5, "RPBE": -1.02, "rev-vdW-DF2": -1.33}, "methods_on_its_sign": "they agree"}], "taking_off_an_atom": {"about": "The energy to take one atom of the surface into the gas, alone or with ligands from within 5 Å. PET-MAD-S ranked up to 12 unlike atoms that have enough within that reach, mostly with only their own and the nearest others, and DFT relaxed what the easiest of those left behind. That had no further search, so each value is an upper bound on its reaction's energy in this cell. A lone atom was taken from a modified site. Bonds and moves are net changes, since a like atom can drop into the hole. Only these products were tried.", "from_this_surface": [{"leaves_as": "Ti(g)", "its_unpaired_electrons_in_r²SCAN+rVV10": 4, "energy_eV": {"r²SCAN+rVV10": 6.88, "RPBE": 6.24, "rev-vdW-DF2": 7.1}, "methods_on_the_sign": "they agree", "bonds_cut": {"Si–Ti": 4, "Ti–F": 3}, "atoms_tried": 7, "largest_move_of_the_rest_Å": 0.33, "doubts": ["Some of these results are doubtful; see the notes after them."], "notes_on_the_results": {"doubts": ["It's magnetic in r²SCAN+rVV10 (0.8 μB over all atoms) but hardly or not at all in RPBE, so that may be r²SCAN's known excess of magnetism."]}}, {"leaves_as": "TiF₄(g)", "its_unpaired_electrons_in_r²SCAN+rVV10": 0, "energy_eV": {"r²SCAN+rVV10": 3.5, "RPBE": 1.32, "rev-vdW-DF2": 2.46}, "methods_on_the_sign": "they agree", "bonds_cut": {"Si–Ti": 4, "Ti–F": 6, "Si–F": 3}, "net_bonds_gained_by_the_rest": {"Si–Ti": 3, "Ti–F": 2}, "its_ligands": "It had 3 of its 4 ligands, but by the net change it left 2 of those behind, and took 3 from other atoms.", "atoms_tried": 7, "largest_move_of_the_rest_Å": 2.84, "doubts": ["Some of these results are doubtful; see the notes after them."], "notes_on_the_results": {"doubts": ["It's magnetic in r²SCAN+rVV10 (1.7 μB over all atoms) but hardly or not at all in RPBE, so that may be r²SCAN's known excess of magnetism."]}}, {"leaves_as": "SiF₄(g)", "its_unpaired_electrons_in_r²SCAN+rVV10": 0, "energy_eV": {"r²SCAN+rVV10": 0.93, "RPBE": -0.45, "rev-vdW-DF2": 0.65}, "methods_on_the_sign": "they disagree, though the two with dispersion agree", "bonds_cut": {"Ti–F": 1}, "its_ligands": "It had 4 of its 4 ligands already.", "atoms_tried": 9, "largest_move_of_the_rest_Å": 0.2, "doubts": ["Some of these results are doubtful; see the notes after them."], "notes_on_the_results": {"doubts": ["It's magnetic in r²SCAN+rVV10 (1.7 μB over all atoms) but hardly or not at all in RPBE, so that may be r²SCAN's known excess of magnetism.", "In r²SCAN+rVV10 the program warned of: unconfirmed state.", "In RPBE the program warned of: unconfirmed state.", "In rev-vdW-DF2 the program warned of: unconfirmed state."]}}], "from_the_starting_surface": [{"leaves_as": "Ti(g)", "its_unpaired_electrons_in_r²SCAN+rVV10": 4, "energy_eV": {"r²SCAN+rVV10": 6.74, "RPBE": 6.46, "rev-vdW-DF2": 7.1}, "methods_on_the_sign": "they agree", "bonds_cut": {"Ti–Ti": 1, "Si–Ti": 6}, "atoms_tried": 8, "largest_move_of_the_rest_Å": 0.59}]}, "the_modified_layer": {"about": "All in r²SCAN+rVV10, as means over each group. For the surface's own atoms, two numbers are the values before and after the modification. Bonds are judged by distance. A back bond joins two of the starting surface's atoms, other than H and terminal groups, and counts as broken once it's 25% longer or another atom has gone into it. ICOHP (more negative for a stronger covalent bond, and not a bond energy) and the bond order ICOBI come from our DFT code's own, still provisional projection, and compare only between bonds of the same elements. Bader's charges are left out where their basins are in doubt. Löwdin's depend on the projection, and show only trends.", "added_atoms": [{"atoms": "17 F, bonded to 1 Si", "height_over_those_Å": 0.75, "Bader_charge_e": -0.85, "Löwdin_charge_e": -0.46, "F–Si": {"length_Å": 1.571, "ICOHP_eV": -9.05, "ICOBI": 0.69}}, {"atoms": "7 F, bonded to 1 Si and 1 Ti, with at least one of those over 0.6 Å above it", "height_over_those_Å": 0.27, "Bader_charge_e": -0.86, "Löwdin_charge_e": -0.47, "F–Si": {"length_Å": 1.685, "range_Å": [1.59, 1.7], "ICOHP_eV": -7.3, "ICOBI": 0.5}, "F–Ti": {"length_Å": 2.172, "range_Å": [2.09, 2.51], "ICOHP_eV": -2.06, "ICOBI": 0.21}}, {"atoms": "6 F, bonded to 1 Si and 1 Ti", "height_over_those_Å": 1.04, "Bader_charge_e": -0.85, "Löwdin_charge_e": -0.47, "F–Ti": {"length_Å": 2.274, "range_Å": [2.23, 2.3], "ICOHP_eV": -1.59, "ICOBI": 0.17}, "F–Si": {"length_Å": 1.666, "ICOHP_eV": -7.72, "ICOBI": 0.54}}, {"atoms": "4 F, bonded to 3 Ti", "height_over_those_Å": 0.7, "Bader_charge_e": -0.83, "Löwdin_charge_e": -0.47, "F–Ti": {"length_Å": 2.133, "range_Å": [2.07, 2.21], "ICOHP_eV": -2.02, "ICOBI": 0.21}}, {"atoms": "1 F, bonded to 2 Ti", "height_over_those_Å": 0.67, "Bader_charge_e": -0.76, "Löwdin_charge_e": -0.51, "F–Ti": {"length_Å": 2.038, "ICOHP_eV": -2.98, "ICOBI": 0.35}}, {"atoms": "1 F, bonded to 1 Si, with at least one of those over 0.6 Å above it", "height_over_those_Å": -0.81, "Bader_charge_e": -0.86, "Löwdin_charge_e": -0.46, "F–Si": {"length_Å": 1.586, "ICOHP_eV": -8.84, "ICOBI": 0.65}}], "lowest_and_highest_added_atom_over_the_starting_top_Å": [-1.68, 2.93], "mean_distance_to_the_nearest_like_added_atom_Å": {"F": 2.44}, "the_surface's_atoms": [{"atoms": "1 Si, bonded to 3 F of the added atoms", "rise_Å": 1.34, "Bader_charge_e": [-0.29, null], "change_of_Löwdin_charge_e": 2.01, "back_bonds_an_atom": {"before": 4.0, "kept": 1.0, "broken": 3.0}, "kept_back_bonds": {"to": "Si", "length_Å": [2.313, 2.305], "ICOHP_eV": [-5.46, -6.46], "ICOBI": [0.875, 0.839]}}, {"atoms": "3 lifted Si, bonded to 3 F of the added atoms", "rise_Å": 2.98, "Bader_charge_e": [-0.56, null], "change_of_Löwdin_charge_e": 1.83, "back_bonds_an_atom": {"before": 6.3, "kept": 0.3, "broken": 6.0, "new": {"Si": 0.7}}, "kept_back_bonds": {"to": "Si", "length_Å": [2.591, 2.306], "ICOHP_eV": [-2.88, -6.45], "ICOBI": [0.433, 0.839]}}, {"atoms": "1 lifted Si, bonded to 4 F of the added atoms", "rise_Å": 2.3, "Bader_charge_e": [-0.81, 3.4], "change_of_Löwdin_charge_e": 2.49, "back_bonds_an_atom": {"before": 5.0, "kept": 0.0, "broken": 5.0}}, {"atoms": "1 Si, bonded to 5 F of the added atoms", "rise_Å": 1.08, "Bader_charge_e": [-0.47, 3.41], "change_of_Löwdin_charge_e": 2.28, "back_bonds_an_atom": {"before": 3.0, "kept": 0.0, "broken": 3.0}}, {"atoms": "2 lifted Si, bonded to 5 F of the added atoms", "rise_Å": 1.89, "Bader_charge_e": [-0.62, 3.42], "change_of_Löwdin_charge_e": 2.21, "back_bonds_an_atom": {"before": 5.5, "kept": 0.0, "broken": 5.5}}, {"atoms": "4 Ti, bonded to 1 F of the added atoms", "rise_Å": -0.04, "Bader_charge_e": [1.26, 1.32], "change_of_Löwdin_charge_e": 0.1, "back_bonds_an_atom": {"before": 9.8, "kept": 8.2, "broken": 1.5, "new": {"Ti": 0.8}}, "kept_back_bonds": {"to": "Si, Ti", "length_Å": [2.718, 2.713], "ICOHP_eV": [-1.51, -1.6], "ICOBI": [0.287, 0.308]}}, {"atoms": "1 Ti, bonded to 2 F of the added atoms", "rise_Å": -0.1, "Bader_charge_e": [1.26, 1.45], "change_of_Löwdin_charge_e": 0.28, "size_of_the_Hirshfeld_moment_μB": [0, 0.11], "back_bonds_an_atom": {"before": 6.0, "kept": 4.0, "broken": 2.0, "new": {"Ti": 1.0}}, "kept_back_bonds": {"to": "Si", "length_Å": [2.607, 2.544], "ICOHP_eV": [-1.91, -2.37], "ICOBI": [0.402, 0.535]}}, {"atoms": "7 Ti, bonded to 3 F of the added atoms", "rise_Å": -0.05, "Bader_charge_e": [1.24, 1.49], "change_of_Löwdin_charge_e": 0.3, "size_of_the_Hirshfeld_moment_μB": [0, 0.17], "back_bonds_an_atom": {"before": 6.9, "kept": 3.1, "broken": 3.7, "new": {"Ti": 0.3, "Si": 1.1}}, "kept_back_bonds": {"to": "Si, Ti", "length_Å": [2.623, 2.61], "ICOHP_eV": [-1.87, -2.16], "ICOBI": [0.413, 0.505]}}], "broken_back_bonds_in_the_cell": 51, "the_cell's_net_and_summed_absolute_moments_μB": {"after": [0.05, 1.4]}}, "levels_eV": {"work_function_before_and_after": {"r²SCAN+rVV10": [4.5, 5.68], "RPBE": [4.3, 5.47], "rev-vdW-DF2": [4.58, 5.78]}, "its_change": {"r²SCAN+rVV10": 1.18, "RPBE": 1.17, "rev-vdW-DF2": 1.19}}, "other_structures": {"others_that_r²SCAN+rVV10_relaxed_to_within_0.01_to_0.2_eV_a_cell": 2}, "structure": {"about": "Relaxed in r²SCAN+rVV10, in Cartesian Å, and without its 48 deepest atoms.", "cell": [[12.547, 0.0, 0.0], [-1.763, 12.492, 0.0], [0.0, 0.0, 26.0]], "added": ["F 3.20 8.16 12.91", "F 6.75 8.80 11.96", "F 3.11 4.54 11.95", "F 10.42 5.66 11.93", "F 6.69 1.33 11.93", "F 9.23 8.26 11.90", "F 3.96 2.15 11.89", "F 1.46 2.60 11.89", "F -0.50 7.62 11.88", "F 3.21 11.93 11.88", "F 8.47 10.68 11.88", "F 0.37 5.24 11.87", "F 5.68 11.40 11.86", "F 12.00 0.47 11.70", "F 8.39 3.61 11.68", "F 1.24 9.86 11.59", "F 4.85 6.76 11.53", "F 2.46 7.12 10.68", "F 4.10 9.05 10.68", "F 11.42 2.54 10.37", "F 0.63 11.97 10.35", "F 9.88 0.70 10.33", "F -0.93 10.11 10.33", "F 7.88 5.64 10.30", "F 6.33 3.81 10.27", "F 9.54 4.17 9.54", "F 8.06 2.42 9.52", "F 0.48 1.12 9.49", "F 9.80 11.86 9.48", "F 2.22 10.55 9.41", "F 0.76 8.79 9.41", "F 5.62 6.03 9.02", "F 3.45 7.95 8.44", "F -0.04 10.98 8.36", "F 10.77 1.56 8.34", "F 7.44 4.48 8.29"], "others": ["Si 3.67 7.76 11.49", "Si 8.13 9.24 11.33", "Si 2.84 3.11 11.33", "Si -0.78 6.18 11.31", "Si 4.60 12.41 11.31", "Si 11.53 0.88 10.27", "Si 7.99 3.97 10.21", "Si 0.72 10.31 10.18", "Si 8.13 9.08 9.03", "Si 2.98 3.11 9.03", "Si -0.71 6.09 9.01", "Si 4.69 12.36 9.01", "Ti 2.21 0.64 8.39", "Ti 11.20 3.67 8.38", "Ti 7.43 6.67 8.37", "Ti 10.46 10.19 8.35", "Ti 3.95 9.95 8.34", "Ti 5.25 4.14 8.34", "Ti 8.75 0.82 8.34", "Si 9.97 7.64 8.32", "Si 1.07 4.59 8.32", "Si 4.66 1.48 8.31", "Si 6.41 10.78 8.31", "Ti 1.55 7.15 8.30", "Ti 8.14 9.30 6.40", "Ti 2.77 3.07 6.40", "Ti -0.82 6.18 6.39", "Ti 4.58 12.43 6.39", "Ti 3.54 7.88 6.32", "Si 8.97 6.68 6.30", "Si 5.47 2.61 6.29", "Ti -0.04 10.99 6.29", "Si 3.60 0.47 6.29", "Si 10.83 8.82 6.28", "Ti 10.70 1.62 6.27", "Si 0.95 1.08 6.27", "Si 5.40 9.82 6.27", "Si 0.03 3.58 6.27", "Si 9.83 11.43 6.27", "Si 1.88 5.72 6.26", "Si 9.94 4.19 6.26", "Si 7.26 11.94 6.26", "Si 8.03 2.05 6.26", "Si 4.46 5.22 6.25", "Si 6.31 7.29 6.25", "Si 2.74 10.46 6.24", "Ti 7.15 4.72 6.24", "Si 0.85 8.33 6.24"]}, "notes_on_the_results": {"doubts": ["It's magnetic in r²SCAN+rVV10 (1.4 μB over all atoms) but hardly or not at all in RPBE, so that may be r²SCAN's known excess of magnetism."]}, "run_times": ["r²SCAN+rVV10 relaxation of the starting surface in our DFT code, with other functionals' single points, 2 runs (96 atoms): 1,681 to 2,673 s each on 16 vCPUs (AMD EPYC, Intel Xeon).", "r²SCAN+rVV10 relaxations of a gas in our DFT code, with other functionals' single points, 7 runs (1 to 5 atoms): 29 to 1,851 s each on 8 vCPUs (AMD EPYC).", "r²SCAN+rVV10 relaxations with the treatment undone, in our DFT code (96 atoms): 142 s on 32 vCPUs (AMD EPYC).", "r²SCAN+rVV10 relaxations of the surfaces that products leave behind, in our DFT code, with other functionals' single points, 2 runs (95 to 127 atoms): 4,772 to 18,171 s each on 32 vCPUs (Intel Xeon).", "basin hopping on the learned potentials PET-MAD-XS and PET-MAD-S (1.6), 6 runs (132 atoms): 2,983 to 6,850 s each on 16 vCPUs (AMD EPYC, Intel Xeon).", "random changes to structures, with no calculation, 2 runs: 10 to 12 s each on 4 vCPUs (AMD EPYC, Intel Xeon).", "relaxations with a learned potential, and not DFT, 4 runs (132 atoms): 5 to 35 s each on one shared H100.", "r²SCAN+rVV10 relaxations of a coverage's candidates in our DFT code, with other functionals' single points, 2 runs (132 atoms): 8,721 to 12,682 s each on 32 vCPUs (AMD EPYC, Intel Xeon)."]}